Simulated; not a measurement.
{"series": "A vacancy of Ti, in a stack of monoclinic HfO₂(001) between Ti₃AlC(001) electrodes, by its depth", "what_changes": "its depth", "about": "These values are gathered from the members' own records, and the series may have further members that aren't given here. A pair of members is compared in the methods that have both. The methods disagree on it if two put it in opposite orders, each by more than any stated margin, and it's otherwise too close to tell if one is within that margin. Signs are counted likewise. A percentage is null where the mean size is within the margin. Agreement between methods doesn't show that they're right.", "quantities": [{"quantity": "the formation energy at the electrode's Fermi level, with atoms from their elements, in eV", "methods_and_checks": ["Plane-wave PAW DFT, with waves that fade out about a cutoff of 510 eV and end at 561, a shifted 2×2×1 k-mesh and 0.2 eV of Gaussian smearing, extrapolated to none. The meta-GGA r²SCAN relaxed all the atoms, and so did the screened hybrid HSE06 for a defect that was put over 3.5 Å into the oxide. The other values, with the meta-GGA LAK's and the GGA PBEsol's, are single points on r²SCAN's structures. Each functional's last run had a search for lower electronic states, and a free spin unless a note says otherwise. A hybrid gives the oxide the widest gap of these, and is the least suited to the metal. Against 10 measured barriers for electrons, in stacks with stoichiometric interfaces, HSE06 was 1.34 eV off on average (42% of their size), mostly too low. That failed our check, as it did no better between like cases than predicting no change. Against 8 measured barriers for electrons, in stacks with oxidised interfaces, HSE06 was 0.80 eV off on average (25% of their size), mostly too low. That failed our check, as it did no better between like cases than predicting no change. A defect's shift of the barrier had the measured sign in 9 of 9 cases in HSE06, as a median over sites, though 7 of those medians were under 0.1 eV. No formation energy or size of a shift was checked. The cell is neutral, so any charge on the defect comes from the electrodes, whose Fermi level sets it. Every value is for this cell's 7.5 × 10¹³ defects per cm², with no correction to a lone defect. Inside the oxide that density favours smaller charges, lowers a positive defect's levels and raises a negative one's. No value has vibrations or temperature."], "members": [{"member": "4.1 Å inside the electrode from interface 1, where Ti50 had four Al and two C", "note": "In PBEsol the oxide's inner atoms hold a little charge at the Fermi level, in the tails of the electrode's states or in states of their own. With a free spin HSE06 makes a false magnet of this electrode (0.12 μB on its average atom), so its values here have no spin. In LAK and r²SCAN the spins of far atoms differ from the clean stack's, which adds noise to that energy.", "HSE06": 3.37, "LAK": 2.98, "r²SCAN": 3.22, "PBEsol": 3.57}, {"member": "in the electrode's outer plane at interface 1, where Ti95 had four Al, one C and one O", "note": "In r²SCAN O105 has left its site, 2.0 Å from the electrode's outer plane at interface 1, for a place 1.9 Å away and 1.9 Å from the electrode's outer plane at interface 1. So the values are of the defect together with that rearrangement. The barrier's shift is this form's, and not the defect's in general. In r²SCAN another form, in which no atom has left its site, is 0.34 eV higher, and at this cell's density shifts it by +0.18 eV instead of +0.02. In PBEsol the oxide's inner atoms hold a little charge at the Fermi level, in the tails of the electrode's states or in states of their own. With a free spin HSE06 makes a false magnet of this electrode (0.12 μB on its average atom), so its values here have no spin. In LAK and r²SCAN the spins of far atoms differ from the clean stack's, which adds noise to that energy.", "HSE06": 2.92, "LAK": 2.78, "r²SCAN": 2.88, "PBEsol": 2.97}], "agreement": {"margin": 0.05, "all methods": {"on_each_member's_sign": {"agree": 2, "disagree": 0}, "on_each_pair's_order": {"agree": 1, "disagree": 0}}, "LAK against HSE06": {"on_each_member's_sign": {"agree": 2, "disagree": 0}, "on_each_pair's_order": {"agree": 1, "disagree": 0}, "mean_difference": -0.265, "mean_absolute_difference_as_percent_of_the_mean_size": 8.4, "mean_absolute_difference_in_changes_between_members_as_percent_of_their_mean_size": 55.6}, "r²SCAN against HSE06": {"on_each_member's_sign": {"agree": 2, "disagree": 0}, "on_each_pair's_order": {"agree": 1, "disagree": 0}, "mean_difference": -0.095, "mean_absolute_difference_as_percent_of_the_mean_size": 3.0, "mean_absolute_difference_in_changes_between_members_as_percent_of_their_mean_size": 24.4}, "PBEsol against HSE06": {"on_each_member's_sign": {"agree": 2, "disagree": 0}, "on_each_pair's_order": {"agree": 1, "disagree": 0}, "mean_difference": 0.125, "mean_absolute_difference_as_percent_of_the_mean_size": 4.0, "mean_absolute_difference_in_changes_between_members_as_percent_of_their_mean_size": 33.3}}}, {"quantity": "the shift of the electron barrier at the nearer interface, in eV", "methods_and_checks": ["Plane-wave PAW DFT, with waves that fade out about a cutoff of 510 eV and end at 561, a shifted 2×2×1 k-mesh and 0.2 eV of Gaussian smearing, extrapolated to none. The meta-GGA r²SCAN relaxed all the atoms, and so did the screened hybrid HSE06 for a defect that was put over 3.5 Å into the oxide. The other values, with the meta-GGA LAK's and the GGA PBEsol's, are single points on r²SCAN's structures. Each functional's last run had a search for lower electronic states, and a free spin unless a note says otherwise. A hybrid gives the oxide the widest gap of these, and is the least suited to the metal. Against 10 measured barriers for electrons, in stacks with stoichiometric interfaces, HSE06 was 1.34 eV off on average (42% of their size), mostly too low. That failed our check, as it did no better between like cases than predicting no change. Against 8 measured barriers for electrons, in stacks with oxidised interfaces, HSE06 was 0.80 eV off on average (25% of their size), mostly too low. That failed our check, as it did no better between like cases than predicting no change. A defect's shift of the barrier had the measured sign in 9 of 9 cases in HSE06, as a median over sites, though 7 of those medians were under 0.1 eV. No formation energy or size of a shift was checked. The cell is neutral, so any charge on the defect comes from the electrodes, whose Fermi level sets it. Every value is for this cell's 7.5 × 10¹³ defects per cm², with no correction to a lone defect. Inside the oxide that density favours smaller charges, lowers a positive defect's levels and raises a negative one's. No value has vibrations or temperature."], "members": [{"member": "4.1 Å inside the electrode from interface 1, where Ti50 had four Al and two C", "note": "In PBEsol the oxide's inner atoms hold a little charge at the Fermi level, in the tails of the electrode's states or in states of their own. With a free spin HSE06 makes a false magnet of this electrode (0.12 μB on its average atom), so its values here have no spin. In LAK and r²SCAN the spins of far atoms differ from the clean stack's, which adds noise to that energy.", "HSE06": 0.01, "LAK": 0.01, "r²SCAN": 0.01, "PBEsol": 0.01}, {"member": "in the electrode's outer plane at interface 1, where Ti95 had four Al, one C and one O", "note": "In r²SCAN O105 has left its site, 2.0 Å from the electrode's outer plane at interface 1, for a place 1.9 Å away and 1.9 Å from the electrode's outer plane at interface 1. So the values are of the defect together with that rearrangement. The barrier's shift is this form's, and not the defect's in general. In r²SCAN another form, in which no atom has left its site, is 0.34 eV higher, and at this cell's density shifts it by +0.18 eV instead of +0.02. In PBEsol the oxide's inner atoms hold a little charge at the Fermi level, in the tails of the electrode's states or in states of their own. With a free spin HSE06 makes a false magnet of this electrode (0.12 μB on its average atom), so its values here have no spin. In LAK and r²SCAN the spins of far atoms differ from the clean stack's, which adds noise to that energy.", "HSE06": 0.03, "LAK": 0.02, "r²SCAN": 0.02, "PBEsol": 0.01}], "agreement": {"margin": 0.02, "all methods": {"on_each_member's_sign": {"agree": 0, "disagree": 0, "too_close_to_tell": 2}, "on_each_pair's_order": {"agree": 0, "disagree": 0, "too_close_to_tell": 1}}, "LAK against HSE06": {"on_each_member's_sign": {"agree": 0, "disagree": 0, "too_close_to_tell": 2}, "on_each_pair's_order": {"agree": 0, "disagree": 0, "too_close_to_tell": 1}, "mean_difference": -0.005, "mean_absolute_difference_as_percent_of_the_mean_size": null, "mean_absolute_difference_in_changes_between_members_as_percent_of_their_mean_size": null}, "r²SCAN against HSE06": {"on_each_member's_sign": {"agree": 0, "disagree": 0, "too_close_to_tell": 2}, "on_each_pair's_order": {"agree": 0, "disagree": 0, "too_close_to_tell": 1}, "mean_difference": -0.005, "mean_absolute_difference_as_percent_of_the_mean_size": null, "mean_absolute_difference_in_changes_between_members_as_percent_of_their_mean_size": null}, "PBEsol against HSE06": {"on_each_member's_sign": {"agree": 0, "disagree": 0, "too_close_to_tell": 2}, "on_each_pair's_order": {"agree": 0, "disagree": 0, "too_close_to_tell": 1}, "mean_difference": -0.01, "mean_absolute_difference_as_percent_of_the_mean_size": null, "mean_absolute_difference_in_changes_between_members_as_percent_of_their_mean_size": null}}}]}